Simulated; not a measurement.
{"material": "NiAl(110) on Zr-ended ZrB₂(0001) (aluminium diboride structure)", "family": "metal films on borides", "design": {"metal": "NiAl(110)", "substrate": "ZrB2(0001):Zr"}, "interface": "NiAl(110) on Zr-ended ZrB₂(0001) (aluminium diboride structure)", "metal_structure": "caesium chloride", "model": "A clean film on a clean face, at 0 K. It is strained to a common cell with at least six of its atoms to a layer, and never to a smaller one or a multiple of that, even where the two lattices match, so it usually meets the face at many different sites. The work of adhesion is the work to part them, or twice the metal's surface energy if that is less. The contact angle follows from it by the Young–Dupré equation.", "method": "r²SCAN+rVV10 with PAW at 450 eV, in the DFT code. The learned potential PET-MAD searched for the face's reconstruction and the film's placing, and DFT relaxed the lowest that it found, with the ceramic's lower half held and the film's outer layers rigid. There is no dipole correction. Each material's crystal and surface energy, and an insulator's band edges, were calculated once beforehand, and aren't among this design's timed runs.", "check_against_measurements": {"summary": "The work of adhesion was compared with published wetting, mostly read at second hand (Samsonov 1973, Passerone 2006 and 2007, and others). Nearly all is of liquid drops, whose works were divided by 0.78, the median ratio of the liquids' measured tensions to the calculated surface energies. On 18 pairs, changes were 1.21 J/m² off, against 1.36 for predicting none. All 18 were calculated to wet fully, though 13 were measured at over 90°, perhaps on oxidised faces. Each value is then twice the metal's surface energy, whatever the substrate. With one disputed pair, Cu on TiB₂, the method is no better than predicting no change. The height is unchecked. Those pairs are all on TiB₂, ZrB₂ and HfB₂, so the other borides are unchecked, as are films of Sb, Bi and compounds.", "properties": {"work of adhesion": {"bar": "missed, with an error in a change of 1.21 J/m² where at most 0.45 was allowed, and 55% of signs right where 80% were needed", "least_change_taken_as_resolved": "1.3 J/m²"}}}, "warnings": ["The film is perfectly ordered, and none of its elements is let gather at a face. Its contact angle is only formal."], "caution": "Some of these results are doubtful; see the notes after them.", "work_of_adhesion_J_per_m2": 3.96, "work_to_part_J_per_m2": 3.96, "work_to_part_before_sides_relax_J_per_m2": 4.16, "work_to_part_by_PET_MAD_J_per_m2": 3.46, "given_back_as_sides_relax_J_per_m2": {"film": 0.18, "ceramic": 0.02}, "contact_angle_degrees": 11, "metal_surface_energy_J_per_m2": 2.0, "ceramic_surface_energy_mean_of_both_faces_J_per_m2": 4.35, "first_layer_above_highest_ceramic_atom_angstrom": 2.44, "first_layer_to_nearest_ceramic_atom": {"Al–B": {"least_angstrom": 4.18, "mean_angstrom": 4.24, "film_atoms": 4, "film_atoms_near_the_least": 4, "near_means_within_angstrom": 0.35}, "Al–Zr": {"least_angstrom": 2.88, "mean_angstrom": 2.93, "film_atoms": 4, "film_atoms_near_the_least": 4, "near_means_within_angstrom": 0.35}, "Ni–B": {"least_angstrom": 4.21, "mean_angstrom": 4.38, "film_atoms": 4, "film_atoms_near_the_least": 4, "near_means_within_angstrom": 0.35}, "Ni–Zr": {"least_angstrom": 2.59, "mean_angstrom": 2.65, "film_atoms": 4, "film_atoms_near_the_least": 4, "near_means_within_angstrom": 0.35}}, "in_the_top_angstrom_of_a_cell_of_the_bare_face": "1 Zr", "area_angstrom2": 43.3, "film_principal_strains": [-0.0212, -0.041], "angle_as_laid_between_film_shortest_in_plane_bond_and_face_shortest_repeat_degrees": 25.3, "k_mesh": [5, 3, 1], "crystals": ["NiAl is indexed in Pm-3m, with a = 2.857 Å, as DFT relaxed it. It started from the Crystallography Open Database's entry 9008802, which PET-MAD relaxed first."], "structure_relaxed_by_PET_MAD": {"cell_angstrom": [[-0.0, 5.48, 0.0], [-7.91, -2.74, 0.0], [0.0, 0.0, 28.398]], "elements": ["B", "B", "B", "B", "B", "B", "B", "B", "B", "B", "Zr", "Zr", "Zr", "Zr", "Zr", "B", "B", "B", "B", "B", "B", "B", "B", "B", "B", "Zr", "Zr", "Zr", "Zr", "Zr", "B", "B", "B", "B", "B", "B", "B", "B", "B", "B", "Zr", "Zr", "Zr", "Zr", "Zr", "Al", "Al", "Al", "Al", "Ni", "Ni", "Ni", "Ni", "Al", "Al", "Al", "Al", "Ni", "Ni", "Ni", "Ni", "Al", "Al", "Al", "Al", "Ni", "Ni", "Ni", "Ni", "Al", "Al", "Al", "Al", "Ni", "Ni", "Ni", "Ni"], "positions_angstrom": [[-6.327, 1.827, 5.5], [-3.163, 1.827, 5.5], [-4.745, -0.913, 5.5], [-7.909, -0.913, 5.5], [-1.581, 4.567, 5.5], [-4.747, 0.914, 5.5], [-1.583, 0.914, 5.5], [-3.165, 3.654, 5.5], [-6.328, -1.826, 5.5], [-0.001, 3.654, 5.5], [-6.328, 0.0, 7.142], [-3.164, 0.0, 7.142], [-4.746, 2.74, 7.142], [-7.91, -2.74, 7.142], [-1.582, 2.74, 7.142], [-6.328, 1.827, 8.954], [-3.164, 1.827, 8.954], [-4.746, -0.913, 8.954], [0.0, 1.827, 8.954], [-1.582, 4.567, 8.954], [-4.746, 0.913, 8.954], [-1.582, 0.913, 8.954], [-3.164, 3.653, 8.954], [-6.328, -1.827, 8.954], [0.0, 3.653, 8.954], [-6.327, 0.001, 10.733], [-3.164, 0.002, 10.732], [-4.744, 2.742, 10.732], [-0.0, 0.002, 10.733], [-1.583, 2.742, 10.731], [-6.323, 1.832, 12.514], [-3.163, 1.836, 12.522], [-4.747, -0.917, 12.517], [-7.914, -0.908, 12.515], [-1.58, 4.563, 12.518], [-4.746, 0.922, 12.516], [-1.579, 0.922, 12.517], [-3.162, 3.648, 12.523], [-6.322, -1.827, 12.514], [-0.003, 3.653, 12.515], [-6.32, 0.004, 14.206], [-3.162, 0.003, 14.176], [-4.732, 2.742, 14.313], [-0.001, 0.003, 14.203], [-1.59, 2.742, 14.317], [-7.124, 4.117, 16.706], [-11.078, 4.171, 16.687], [-7.125, 6.854, 16.706], [-11.078, 1.322, 16.691], [-5.211, 2.745, 16.884], [-9.153, 2.746, 16.642], [-5.09, 5.485, 16.643], [-9.04, 5.484, 16.892], [-5.144, 4.133, 18.818], [-9.105, 4.095, 18.819], [-5.144, 6.836, 18.817], [-9.104, 1.394, 18.82], [-7.12, 2.744, 18.812], [-11.08, 2.744, 18.777], [-7.129, 5.484, 18.814], [-11.079, 5.484, 18.819], [-7.123, 4.114, 20.878], [-11.078, 4.114, 20.878], [-7.123, 6.854, 20.878], [-11.078, 1.374, 20.878], [-5.146, 2.744, 20.878], [-9.1, 2.744, 20.878], [-5.146, 5.484, 20.878], [-9.1, 5.484, 20.878], [-5.146, 4.114, 22.898], [-9.1, 4.114, 22.898], [-5.146, 6.854, 22.898], [-9.1, 1.374, 22.898], [-7.123, 2.744, 22.898], [-11.078, 2.744, 22.898], [-7.123, 5.484, 22.898], [-11.078, 5.484, 22.898]]}, "structure_relaxed_by_DFT": {"cell_angstrom": [[-0.0, 5.48, 0.0], [-7.91, -2.74, 0.0], [0.0, 0.0, 28.398]], "elements": ["B", "B", "B", "B", "B", "B", "B", "B", "B", "B", "Zr", "Zr", "Zr", "Zr", "Zr", "B", "B", "B", "B", "B", "B", "B", "B", "B", "B", "Zr", "Zr", "Zr", "Zr", "Zr", "B", "B", "B", "B", "B", "B", "B", "B", "B", "B", "Zr", "Zr", "Zr", "Zr", "Zr", "Al", "Al", "Al", "Al", "Ni", "Ni", "Ni", "Ni", "Al", "Al", "Al", "Al", "Ni", "Ni", "Ni", "Ni", "Al", "Al", "Al", "Al", "Ni", "Ni", "Ni", "Ni", "Al", "Al", "Al", "Al", "Ni", "Ni", "Ni", "Ni"], "positions_angstrom": [[-6.327, 1.827, 5.5], [-3.163, 1.827, 5.5], [-4.745, -0.913, 5.5], [-7.909, -0.913, 5.5], [-1.581, 4.567, 5.5], [-4.747, 0.914, 5.5], [-1.583, 0.914, 5.5], [-3.165, 3.654, 5.5], [-6.328, -1.826, 5.5], [-0.001, 3.654, 5.5], [-6.328, 0.0, 7.142], [-3.164, 0.0, 7.142], [-4.746, 2.74, 7.142], [-7.91, -2.74, 7.142], [-1.582, 2.74, 7.142], [-6.328, 1.827, 8.954], [-3.164, 1.827, 8.954], [-4.746, -0.913, 8.954], [0.0, 1.827, 8.954], [-1.582, 4.567, 8.954], [-4.746, 0.913, 8.954], [-1.582, 0.913, 8.954], [-3.164, 3.653, 8.954], [-6.328, -1.827, 8.954], [0.0, 3.653, 8.954], [-6.328, 0.0, 10.736], [-3.164, 0.0, 10.738], [-4.747, 2.74, 10.738], [0.0, 0.0, 10.736], [-1.581, 2.74, 10.738], [-6.326, 1.83, 12.507], [-3.164, 1.832, 12.506], [-4.748, -0.919, 12.504], [-7.912, -0.91, 12.507], [-1.579, 4.561, 12.503], [-4.748, 0.92, 12.503], [-1.579, 0.92, 12.504], [-3.163, 3.649, 12.506], [-6.326, -1.83, 12.508], [-0.001, 3.65, 12.507], [-6.311, 0.0, 14.206], [-3.163, 0.0, 14.156], [-4.739, 2.74, 14.262], [-0.016, 0.001, 14.205], [-1.588, 2.74, 14.264], [-7.127, 4.114, 16.714], [-11.08, 4.165, 16.665], [-7.126, 6.852, 16.714], [-11.081, 1.321, 16.666], [-5.22, 2.744, 16.81], [-9.168, 2.743, 16.603], [-5.082, 5.484, 16.604], [-9.034, 5.485, 16.816], [-5.144, 4.129, 18.764], [-9.106, 4.098, 18.765], [-5.144, 6.838, 18.764], [-9.107, 1.39, 18.766], [-7.123, 2.743, 18.798], [-11.08, 2.744, 18.74], [-7.127, 5.484, 18.799], [-11.08, 5.484, 18.772], [-7.124, 4.114, 20.836], [-11.079, 4.114, 20.836], [-7.124, 6.854, 20.836], [-11.079, 1.374, 20.836], [-5.146, 2.744, 20.836], [-9.101, 2.744, 20.836], [-5.146, 5.484, 20.836], [-9.101, 5.484, 20.836], [-5.146, 4.114, 22.856], [-9.101, 4.114, 22.856], [-5.146, 6.854, 22.856], [-9.101, 1.374, 22.856], [-7.124, 2.744, 22.856], [-11.079, 2.744, 22.856], [-7.124, 5.484, 22.856], [-11.079, 5.484, 22.856]]}, "notes_on_the_results": {"known_limit": "The work to part is the strained film's, while the metal's surface energy is the unstrained one. The contact angle, the cap on the work of adhesion and any interface energy therefore mix the two, and may be biased where the strain changes the film's area by over 5%, as it does in this cell. The size of that bias wasn't calculated. "}, "run_times": ["search of a film's placings with PET-MAD (77 atoms): 54 s on 16 vCPUs (AMD EPYC).", "r²SCAN+rVV10 relaxation of a slab, 5 runs (32 to 77 atoms): 47 to 156 s each on 16 vCPUs (AMD EPYC)."]}